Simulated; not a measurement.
{"formula": "BaY2Te4", "space_group": "Pnma", "property": "point defect", "of": {"defect": "Ba vacancy"}, "method": {"name": "r²SCAN+rVV10 supercell at one k-point, searched from several starting structures in PBEsol, corrected for its size, and set against HSE06's band edges", "program": "VASP 6.6.1, with our DFT code for the band edges and the permittivity, and pydefect 0.10.1 for the correction", "known_error": "This sort of defect wasn't checked systematically, but donors' levels deeper than 0.1 eV were 0.4 eV from measured ones on average, and anion vacancies' 0.6 eV, and localised holes were up to 0.8 eV too deep; formation energies were 0.5 eV off for Schottky and Frenkel pairs, nearly all in halides, and a like calculation of neutral oxygen vacancies was 0.8 eV off."}, "notes": ["Charges from +2 to −2 were calculated, in a supercell of 84 atoms whose images lie 13.4 Å apart. There, at one mean-value k-point, away from Γ, VASP relaxed 33 defect structures with PBEsol, and then, with r²SCAN+rVV10, the best at each charge that the defect held. A relaxation stops, often at its first step in the second functional, once it is predicted to gain under 4 meV more in the first or 8 meV in the second, and that gain is counted. One that runs out of steps may have up to 50 meV left. The size correction (after Kumagai and Oba) uses a static permittivity of 14.2 to 15.8 by axis.", "At a charge of 0 or above, the vacancy's holes can bond the anions around it in many ways. So further starting structures brought those anions together, or moved one towards the empty site. The most promising new structures, if any, were also relaxed in r²SCAN+rVV10, and count where it finds them clearly lower. A still lower one isn't ruled out.", "Only the nearest neighbours are listed, so longer bonds may be left out.", "The remaining notes are on the crystal's structure and ground state.", "Without spin–orbit coupling, a narrow gap in r²SCAN+rVV10 of a compound of Sb, Te, Hg or Tl can be too wide as well as too narrow.", "With spin–orbit coupling a gap in r²SCAN+rVV10 is usually too narrow, so it needn't be nearer the real one than the gap without."], "caution": "Some of these results are doubtful; see the notes after them.", "structure": {"cell": {"a": 13.708, "b": 4.458, "c": 16.193}, "sites": [["Ba", "4c", 0.2385, 0.25, 0.1695], ["Y", "4c", 0.059, 0.25, 0.3906], ["Y", "4c", 0.0815, 0.25, 0.9036], ["Te", "4c", 0.0914, 0.25, 0.5765], ["Te", "4c", 0.2956, 0.25, 0.8387], ["Te", "4c", 0.3723, 0.25, 0.5292], ["Te", "4c", 0.4726, 0.25, 0.284]], "relaxed_in": "r²SCAN+rVV10", "starting_structure": "a measured one from the Crystallography Open Database"}, "values": {"host_band_gap_eV": 1.41, "stable_charges": [0, -1, -2], "further_charges_may_be_stable": true, "transition_levels": [{"charges": "0/-1", "above_valence_band_eV": null, "below_conduction_band_eV": null}, {"charges": "-1/-2", "above_valence_band_eV": 0.14, "below_conduction_band_eV": 1.27}], "formation_energy_with_fermi_level_at_valence_band_top_eV": {"0": null, "-1": 1.83, "-2": 1.98}, "formation_energy_with_fermi_level_in_mid_gap_eV": 0.57, "growth_for_these_energies": {"favours_the_defect": "most", "chemical_potentials_from_elements_at_0_K_eV": {"Ba": -4.45}, "in_equilibrium_with": ["solid Y₂Te₃ from the Materials Project", "solid YTe₃ from the Materials Project"]}, "opposite_growth": {"chemical_potentials_from_elements_at_0_K_eV": {"Ba": -1.89}, "in_equilibrium_with": ["solid BaTe from the Materials Project", "solid Y₅Te₆ from Alexandria"], "adds_to_formation_energy_eV": 2.56}, "unpaired_electrons": {"-1": 1, "-2": 0}}, "ground_state": {"method": "r²SCAN+rVV10", "program": "our DFT code", "energy_above_hull_meV_per_atom": 0, "magnetic_order": "none"}, "notes_on_the_results": {"notes": ["Aligned by the mean electrostatic potential, HSE06's valence-band top lies 0.22 eV below r²SCAN+rVV10's, and its conduction-band bottom 0.11 eV above r²SCAN+rVV10's, whose gap is 1.08 eV with the supercell's settings. These values leave out spin–orbit coupling, which narrows the ground state's gap by 0.20 eV. Unless it is said below, a deep level stays put while those edges move, so its depth changes by that edge's shift.", "The level (0/−1) isn't given: a further hole may well be held like the one before it, but this method can't show how deeply. At the level (−1/−2) the hole is localised on and around one Te (one with 1 Ba and 3 Y neighbours), though it is at the point of spreading. Its energy is taken from the orbital that it empties, in the distorted cell with that orbital filled, since r²SCAN would spread it out, and moves with the valence-band top from r²SCAN to HSE06. In our tests holes that spread this far over their neighbours came out 0.2 to 0.3 eV too deep in a cell of the usual size. So this acceptor may really be shallow. It isn't known whether the defect can turn positive.", "At a charge of −2, its 8 nearest Te (at first 3.53 to 3.72 Å away) move about 0.05 Å outwards. At a charge of −1 the defect has the localised hole. 22% of its orbital is on one Te, with 14% on another Te nearby. The first Te's 3 bonds to Y, of 3.04 Å, lengthen by between 0.05 and 0.14 Å, and its bond to Ba, of 3.46 Å, lengthens by 0.02 Å.", "At a charge of 0 it or the atoms near it can rearrange, but the best such structure that was found misses being stable by 0.05 eV where it comes nearest: one Te atom nearby moves 1.2 Å towards the site, and then has 1 Te at 2.84 Å and 2 Y at 3.14 to 3.28 Å.", "These further numbers aren't settled. By r²SCAN+rVV10's own states, at +2, 0 and −2, without the trapped one, (0/−2) lies 0.06 eV above the valence-band top. The distortion that traps the hole costs 0.29 eV, so that its light would peak at 0.97 eV.", "These numbers aren't settled, and are only for information. With the Fermi level at the valence-band top, the formation energy came out at 1.80 eV or less at a charge of 0. A bound isn't a run's energy, but that of the next charge with a weakly bound carrier added.", "With the Fermi level at the valence-band top, the formation energy is 2.34 eV at a charge of +2. By these runs that charge is never stable, and in a larger cell the defect may not keep it.", "With the Fermi level less than 0.42 eV below the conduction-band bottom its energy is below zero, so it would form until it had pushed the Fermi level back.", "The remaining notes are on the crystal's structure and ground state.", "The ground state's band edges weren't searched for again with spin–orbit coupling, so its gap with that may be too wide."]}, "run_times": {"this_property": ["Our DFT code, r²SCAN single point (28 atoms, 12 k-points): 37 s on 4 vCPUs (AMD EPYC).", "Our DFT code, r²SCAN single point (28 atoms, 60 k-points): 29 s on 16 vCPUs (AMD EPYC).", "Our DFT code, r²SCAN single point with band energies, 2 runs (28 atoms, 12 k-points): 16 s (bands at 7 k-points) and 62 s (bands at 76 k-points) on 16 vCPUs (AMD EPYC).", "Our DFT code, HSE06 single point with band energies (28 atoms, 6 k-points, bands at 2 k-points): 6.2 min on 32 vCPUs (Intel Xeon).", "Our DFT code, r²SCAN single point with band energies (28 atoms, 24 k-points, bands at 4 k-points): 62 s on 4 vCPUs (Intel Xeon Platinum 8259CL).", "Our DFT code, r²SCAN DFPT Γ-point phonons, permittivity and Born charges with their ground state (28 atoms, 24 k-points, further k-points of its own for the field's response): 13 s on one H100 GPU.", "pydefect, finite-size charge corrections, 29 runs: 2 to 5 s each on 4 vCPUs (AMD EPYC), summing to 85 s.", "Its runs, timed or not, include those on the perfect crystal, and any on an element, but not those behind its hull of competing phases."]}}